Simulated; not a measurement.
{"formula": "OsOF4", "space_group": "P2_1/c", "property": "Mössbauer parameters", "of": {"nucleus": "189Os"}, "method": {"name": "r²SCAN+rVV10", "program": "dft", "known_error": "These runs use's own PAW data, which differ from the ground state's."}, "notes": ["The parameters are for atoms at rest. Velocities are for the γ ray of 36.2 keV. The coupling is eQVzz, for the ground level's tabulated quadrupole moment Q of +860 mb (Stone, IAEA, INDC(NDS)-0833, 2021).", "The isomer shift is against a source of ¹⁸⁹Ir, from the density at the nucleus by a straight line that is fitted to the measured shifts of 5 sites. So few sites, none of them in an alloy, make the known error itself unsure, and three of them are complex ions, which we calculated in salts of our own choice. We haven't compared this nucleus's calculated couplings with measured ones.", "Spin–orbit coupling is left out, which can move the gradients at and beside Os. In our tests it moved some heavy elements' by next to nothing, and Bi's in Bi₂Se₃ by over half.", "Where the asymmetry is near 1, the signs and Vzz's axis say little."], "caution": "The crystal's structure or ground state is in some doubt; see the notes after the results.", "structure": {"cell": {"a": 5.203, "b": 12.421, "c": 5.554, "beta": 117.73}, "sites": [["Os", "4e", 0.0974, 0.145, 0.3198], ["O", "4e", 0.2522, 0.6187, 0.3294], ["F", "4e", 0.025, 0.2104, 0.9498], ["F", "4e", 0.2234, 0.0875, 0.6644], ["F", "4e", 0.2409, 0.0215, 0.234], ["F", "4e", 0.4567, 0.2088, 0.4194]], "relaxed_in": "r²SCAN+rVV10", "starting_structure": "a calculated one from the Materials Project"}, "values": {"sites": {"Os": {"isomer_shift_mm_per_s": -0.45, "quadrupole_coupling_mm_per_s": 9.45, "Vzz_1e21_V_per_m2": 13.3, "asymmetry": 0.91, "Vzz_axis": "at 28° to its shortest bond (to O)"}}}, "ground_state": {"method": "r²SCAN+rVV10", "program": "dft", "energy_above_hull_meV_per_atom": 59, "magnetic_order": "none"}, "notes_on_the_results": {"notes": ["By Löwdin's projections in the DFT code, Os's d orbitals hold 5.45 electrons, and dxy + dx²−y² − (dxz + dyz)/2 − dz² is +0.57, with z along the axis of Vzz. These counts move charge from anions to cations, so they compare only between sites with like neighbours, and to about 0.03 electron. A positive imbalance makes Vzz more positive, but uneven p orbitals, which aren't counted, often outweigh it.", "The remaining notes are on the crystal's structure and ground state.", "The crystal lies 59 meV per atom above another structure of this formula, one built by analogy with a form of WOF₄, in space group C2/m.", "At its size, the gap in r²SCAN+rVV10 is typically 20 to 40% too narrow, by our tests, and can be under half the real one."]}, "run_times": {"this_property": ["r²SCAN+rVV10 single point with electric field gradients (24 atoms, 147 k-points): 37 s on 4 vCPUs (Intel Xeon).", "r²SCAN+rVV10 single point (24 atoms, 147 k-points): 20 s on 16 vCPUs (AMD EPYC).", "Together these used 7.8 vCPU-minutes."]}}